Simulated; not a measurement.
{"material": "amorphous Nb₀.₈Ti₀.₂O₂.₄ on 4H-SiC", "family": "amorphous insulators on GaN and silicon carbide", "design": {"channel": "4H-SiC", "host": "Nb", "guest": "Ti", "share": 0.2, "nitrogen": 0}, "what": "one periodic stack of amorphous Nb₀.₈Ti₀.₂O₂.₄ and 4H-SiC(0001), with two interfaces", "formula": "Nb20Ti5C120H24O72Si120", "method": "Quenched from the melt with the learned potential PET-MAD, and partly relaxed in r²SCAN with the channel's inner planes held. The barriers use this stack's line-up, HSE06 edges for the channel, and dielectric-dependent PBE0 edges for the vibrating glass. The channel is two mirrored halves, whose backs are capped with hydrogen and face each other across a gap.", "check_against_measurements": {"summary": "Barriers for holes were compared with 18 photoemission values from three groups, mostly of simple oxides on GaN. A change of insulator within one group's values was 0.63 eV off, against 1.03 eV for predicting no change, but among the metal oxides alone it was hardly better than predicting no change. Barriers for electrons failed the same check (1.6 eV off, no better than no change), and oxynitrides, the interface's own dipole and the other properties are unchecked.", "properties": {"barrier for holes": {"bar": "missed, with an error in a change of 0.63 eV, where 0.5 was allowed and predicting no change gives 1.03", "least_change_taken_as_resolved": "0.65 eV"}}, "failed": {"barrier for electrons": "an error in a change of 1.63 eV, against a bar of 0.50 and 1.60 for predicting no change"}}, "known_limit": "Against 12 measured cases on GaN and SiC, ten of this method's conduction edges were within about 0.8 eV, as often high as low. MgO's was about 3 eV too low, and that of an oxide of Al and Ti 1.5 eV too high. So a change in the barrier for electrons between insulators was no better than predicting none.", "caveats": ["By our own rule, a cell is partly crystallised if its cations' strongest Bragg peak is over half a perfect crystal's. Glassy ones have 0.15 to 0.4 of it, and some lie between.", "The hybrid's gaps of these glasses can miss those of real films by about 2 eV either way. Silica's is 9.9 eV against a measured 8.9 (Afanas'ev and Stesmans, 2000), and MgO's barriers on GaN are 2.3 eV for holes and 0.1 for electrons, against a measured 1.2 and 2.8 (Supardan and colleagues, 2019)."], "quench_ps": 13.8, "partly_crystallised": false, "strongest_bragg_peak_of_the_cations": 0.365, "barriers_ev": {"electrons": -0.29, "holes": 2.448}, "r2scan_gap_at_one_k_point_ev": 1.746, "largest_force_left_ev_angstrom": 0.085, "structure_from_learned_potential": {"lattice_angstrom": [[9.228, 5.328, 0.0], [-9.228, 5.328, 0.0], [0.0, 0.0, 48.292]], "sites_fractional": [["Si", 0.0003, 0.5015, 0.5669], ["Si", 0.1691, 0.8399, 0.5673], ["Si", 0.9988, 0.0031, 0.5672], ["Si", 0.1681, 0.3407, 0.5684], ["Si", 0.3363, 0.6697, 0.5676], ["Si", 0.3333, 0.1693, 0.5673], ["Si", 0.4946, 0.5, 0.5694], ["Si", 0.6672, 0.8392, 0.5665], ["Si", 0.4982, 0.0019, 0.5668], ["Si", 0.667, 0.3355, 0.5687], ["Si", 0.8344, 0.6709, 0.5682], ["Si", 0.8372, 0.17, 0.5668], ["C", 0.1682, 0.6707, 0.5553], ["C", 0.3343, 0.0044, 0.5535], ["C", 0.167, 0.1714, 0.5554], ["C", 0.3334, 0.5027, 0.5543], ["C", 0.4999, 0.8364, 0.5538], ["C", 0.5008, 0.3367, 0.5555], ["C", 0.6648, 0.6678, 0.556], ["C", 0.8339, 0.0027, 0.5534], ["C", 0.6679, 0.1693, 0.5552], ["C", 0.8328, 0.5028, 0.5552], ["C", 0.0003, 0.8362, 0.5547], ["C", 0.0017, 0.3362, 0.5538], ["Si", 0.1671, 0.6673, 0.5157], ["Si", 0.3335, 0.0007, 0.515], ["Si", 0.1667, 0.1678, 0.5158], ["Si", 0.3333, 0.5003, 0.5155], ["Si", 0.4998, 0.8337, 0.5151], ["Si", 0.5002, 0.3341, 0.5159], ["Si", 0.6659, 0.6663, 0.516], ["Si", 0.8334, 0.0005, 0.515], ["Si", 0.6668, 0.1672, 0.5157], ["Si", 0.8329, 0.5003, 0.5157], ["Si", 0.9999, 0.8337, 0.5155], ["Si", 0.0006, 0.3337, 0.5152], ["C", 0.1667, 0.5, 0.5024], ["C", 0.3333, 0.8333, 0.5024], ["C", 0.1667, 1.0, 0.5024], ["C", 0.3333, 0.3333, 0.5024], ["C", 0.5, 0.6667, 0.5024], ["C", 0.5, 0.1667, 0.5024], ["C", 0.6667, 0.5, 0.5024], ["C", 0.8333, 0.8333, 0.5024], ["C", 0.6667, 1.0, 0.5024], ["C", 0.8333, 0.3333, 0.5024], ["C", 0.0, 0.6667, 0.5024], ["C", 0.0, 0.1667, 0.5024], ["Si", 0.1667, 0.5, 0.4632], ["Si", 0.3333, 0.8333, 0.4632], ["Si", 0.1667, 1.0, 0.4632], ["Si", 0.3333, 0.3333, 0.4632], ["Si", 0.5, 0.6667, 0.4632], ["Si", 0.5, 0.1667, 0.4632], ["Si", 0.6667, 0.5, 0.4632], ["Si", 0.8333, 0.8333, 0.4632], ["Si", 0.6667, 1.0, 0.4632], ["Si", 0.8333, 0.3333, 0.4632], ["Si", 0.0, 0.6667, 0.4632], ["Si", 0.0, 0.1667, 0.4632], ["C", 0.1667, 0.6667, 0.4501], ["C", 0.3333, 0.0, 0.4501], ["C", 0.1667, 0.1667, 0.4501], ["C", 0.3333, 0.5, 0.4501], ["C", 0.5, 0.8333, 0.4501], ["C", 0.5, 0.3333, 0.4501], ["C", 0.6667, 0.6667, 0.4501], ["C", 0.8333, 0.0, 0.4501], ["C", 0.6667, 0.1667, 0.4501], ["C", 0.8333, 0.5, 0.4501], ["C", 0.0, 0.8333, 0.4501], ["C", 0.0, 0.3333, 0.4501], ["Si", 0.1667, 0.6667, 0.411], ["Si", 0.3333, 0.0, 0.411], ["Si", 0.1667, 0.1667, 0.411], ["Si", 0.3333, 0.5, 0.411], ["Si", 0.5, 0.8333, 0.411], ["Si", 0.5, 0.3333, 0.411], ["Si", 0.6667, 0.6667, 0.411], ["Si", 0.8333, 0.0, 0.411], ["Si", 0.6667, 0.1667, 0.411], ["Si", 0.8333, 0.5, 0.411], ["Si", 0.0, 0.8333, 0.411], ["Si", 0.0, 0.3333, 0.411], ["C", 1.0, 0.5, 0.3981], ["C", 0.1667, 0.8333, 0.3981], ["C", 0.0, 0.0, 0.3981], ["C", 0.1667, 0.3333, 0.3981], ["C", 0.3333, 0.6667, 0.3981], ["C", 0.3333, 0.1667, 0.3981], ["C", 0.5, 0.5, 0.3981], ["C", 0.6667, 0.8333, 0.3981], ["C", 0.5, 1.0, 0.3981], ["C", 0.6667, 0.3333, 0.3981], ["C", 0.8333, 0.6667, 0.3981], ["C", 0.8333, 0.1667, 0.3981], ["Si", 1.0, 0.5, 0.3589], ["Si", 0.1667, 0.8333, 0.3589], ["Si", 0.0, 0.0, 0.3589], ["Si", 0.1667, 0.3333, 0.3589], ["Si", 0.3333, 0.6667, 0.3589], ["Si", 0.3333, 0.1667, 0.3589], ["Si", 0.5, 0.5, 0.3589], ["Si", 0.6667, 0.8333, 0.3589], ["Si", 0.5, 1.0, 0.3589], ["Si", 0.6667, 0.3333, 0.3589], ["Si", 0.8333, 0.6667, 0.3589], ["Si", 0.8333, 0.1667, 0.3589], ["C", 0.1667, 0.6667, 0.3459], ["C", 0.3333, 0.0, 0.3459], ["C", 0.1667, 0.1667, 0.3459], ["C", 0.3333, 0.5, 0.3459], ["C", 0.5, 0.8333, 0.3459], ["C", 0.5, 0.3333, 0.3459], ["C", 0.6667, 0.6667, 0.3459], ["C", 0.8333, 0.0, 0.3459], ["C", 0.6667, 0.1667, 0.3459], ["C", 0.8333, 0.5, 0.3459], ["C", 0.0, 0.8333, 0.3459], ["C", 0.0, 0.3333, 0.3459], ["H", 0.1667, 0.6667, 0.3237], ["H", 0.3333, 0.0, 0.3237], ["H", 0.1667, 0.1667, 0.3237], ["H", 0.3333, 0.5, 0.3237], ["H", 0.5, 0.8333, 0.3237], ["H", 0.5, 0.3333, 0.3237], ["H", 0.6667, 0.6667, 0.3237], ["H", 0.8333, 0.0, 0.3237], ["H", 0.6667, 0.1667, 0.3237], ["H", 0.8333, 0.5, 0.3237], ["H", 0.0, 0.8333, 0.3237], ["H", 0.0, 0.3333, 0.3237], ["Si", 0.9996, 0.4971, 0.9996], ["Si", 0.1678, 0.8351, 0.0004], ["Si", 0.9992, 0.9991, 0.9999], ["Si", 0.1693, 0.3363, 0.9992], ["Si", 0.3376, 0.6653, 0.0], ["Si", 0.3379, 0.1668, 0.9986], ["Si", 0.5018, 0.4995, 0.0006], ["Si", 0.6693, 0.8377, 0.9999], ["Si", 0.4955, 0.9967, 0.9991], ["Si", 0.6665, 0.335, 0.9997], ["Si", 0.8386, 0.6703, 0.9997], ["Si", 0.8357, 0.1676, 0.0001], ["C", 0.1682, 0.6661, 0.0118], ["C", 0.3336, 0.0005, 0.0134], ["C", 0.169, 0.1678, 0.0113], ["C", 0.335, 0.499, 0.0135], ["C", 0.501, 0.8338, 0.0128], ["C", 0.5008, 0.3334, 0.0133], ["C", 0.6687, 0.6686, 0.0121], ["C", 0.835, 0.0019, 0.0135], ["C", 0.6662, 0.1659, 0.0116], ["C", 0.8347, 0.5006, 0.0126], ["C", 0.0024, 0.8354, 0.0137], ["C", 0.0019, 0.333, 0.0132], ["Si", 0.1669, 0.6665, 0.0516], ["Si", 0.3334, 0.0004, 0.0521], ["Si", 0.1673, 0.167, 0.0513], ["Si", 0.3334, 0.4995, 0.0522], ["Si", 0.5001, 0.8335, 0.0519], ["Si", 0.4999, 0.3331, 0.0521], ["Si", 0.667, 0.6671, 0.0517], ["Si", 0.8337, 0.0004, 0.0522], ["Si", 0.6663, 0.1663, 0.0515], ["Si", 0.8335, 0.5001, 0.0518], ["Si", 0.0005, 0.8339, 0.0523], ["Si", 0.0005, 0.3332, 0.0521], ["C", 0.1667, 0.5, 0.0651], ["C", 0.3333, 0.8333, 0.0651], ["C", 0.1667, 1.0, 0.0651], ["C", 0.3333, 0.3333, 0.0651], ["C", 0.5, 0.6667, 0.0651], ["C", 0.5, 0.1667, 0.0651], ["C", 0.6667, 0.5, 0.0651], ["C", 0.8333, 0.8333, 0.0651], ["C", 0.6667, 1.0, 0.0651], ["C", 0.8333, 0.3333, 0.0651], ["C", 0.0, 0.6667, 0.0651], ["C", 0.0, 0.1667, 0.0651], ["Si", 0.1667, 0.5, 0.1043], ["Si", 0.3333, 0.8333, 0.1043], ["Si", 0.1667, 1.0, 0.1043], ["Si", 0.3333, 0.3333, 0.1043], ["Si", 0.5, 0.6667, 0.1043], ["Si", 0.5, 0.1667, 0.1043], ["Si", 0.6667, 0.5, 0.1043], ["Si", 0.8333, 0.8333, 0.1043], ["Si", 0.6667, 1.0, 0.1043], ["Si", 0.8333, 0.3333, 0.1043], ["Si", 0.0, 0.6667, 0.1043], ["Si", 0.0, 0.1667, 0.1043], ["C", 0.1667, 0.6667, 0.1173], ["C", 0.3333, 0.0, 0.1173], ["C", 0.1667, 0.1667, 0.1173], ["C", 0.3333, 0.5, 0.1173], ["C", 0.5, 0.8333, 0.1173], ["C", 0.5, 0.3333, 0.1173], ["C", 0.6667, 0.6667, 0.1173], ["C", 0.8333, 0.0, 0.1173], ["C", 0.6667, 0.1667, 0.1173], ["C", 0.8333, 0.5, 0.1173], ["C", 0.0, 0.8333, 0.1173], ["C", 0.0, 0.3333, 0.1173], ["Si", 0.1667, 0.6667, 0.1564], ["Si", 0.3333, 0.0, 0.1564], ["Si", 0.1667, 0.1667, 0.1564], ["Si", 0.3333, 0.5, 0.1564], ["Si", 0.5, 0.8333, 0.1564], ["Si", 0.5, 0.3333, 0.1564], ["Si", 0.6667, 0.6667, 0.1564], ["Si", 0.8333, 0.0, 0.1564], ["Si", 0.6667, 0.1667, 0.1564], ["Si", 0.8333, 0.5, 0.1564], ["Si", 0.0, 0.8333, 0.1564], ["Si", 0.0, 0.3333, 0.1564], ["C", 1.0, 0.5, 0.1693], ["C", 0.1667, 0.8333, 0.1693], ["C", 0.0, 0.0, 0.1693], ["C", 0.1667, 0.3333, 0.1693], ["C", 0.3333, 0.6667, 0.1693], ["C", 0.3333, 0.1667, 0.1693], ["C", 0.5, 0.5, 0.1693], ["C", 0.6667, 0.8333, 0.1693], ["C", 0.5, 1.0, 0.1693], ["C", 0.6667, 0.3333, 0.1693], ["C", 0.8333, 0.6667, 0.1693], ["C", 0.8333, 0.1667, 0.1693], ["Si", 1.0, 0.5, 0.2086], ["Si", 0.1667, 0.8333, 0.2086], ["Si", 0.0, 0.0, 0.2086], ["Si", 0.1667, 0.3333, 0.2086], ["Si", 0.3333, 0.6667, 0.2086], ["Si", 0.3333, 0.1667, 0.2086], ["Si", 0.5, 0.5, 0.2086], ["Si", 0.6667, 0.8333, 0.2086], ["Si", 0.5, 1.0, 0.2086], ["Si", 0.6667, 0.3333, 0.2086], ["Si", 0.8333, 0.6667, 0.2086], ["Si", 0.8333, 0.1667, 0.2086], ["C", 0.1667, 0.6667, 0.2216], ["C", 0.3333, 0.0, 0.2216], ["C", 0.1667, 0.1667, 0.2216], ["C", 0.3333, 0.5, 0.2216], ["C", 0.5, 0.8333, 0.2216], ["C", 0.5, 0.3333, 0.2216], ["C", 0.6667, 0.6667, 0.2216], ["C", 0.8333, 0.0, 0.2216], ["C", 0.6667, 0.1667, 0.2216], ["C", 0.8333, 0.5, 0.2216], ["C", 0.0, 0.8333, 0.2216], ["C", 0.0, 0.3333, 0.2216], ["H", 0.1667, 0.6667, 0.2438], ["H", 0.3333, 0.0, 0.2438], ["H", 0.1667, 0.1667, 0.2438], ["H", 0.3333, 0.5, 0.2438], ["H", 0.5, 0.8333, 0.2438], ["H", 0.5, 0.3333, 0.2438], ["H", 0.6667, 0.6667, 0.2438], ["H", 0.8333, 0.0, 0.2438], ["H", 0.6667, 0.1667, 0.2438], ["H", 0.8333, 0.5, 0.2438], ["H", 0.0, 0.8333, 0.2438], ["H", 0.0, 0.3333, 0.2438], ["Nb", 0.2028, 0.4737, 0.6888], ["O", 0.8662, 0.8662, 0.921], ["O", 0.3146, 0.8228, 0.9128], ["O", 0.8577, 0.175, 0.6006], ["O", 0.3291, 0.432, 0.6646], ["O", 0.6822, 0.8616, 0.9663], ["O", 0.3653, 0.0263, 0.7824], ["O", 0.8435, 0.3309, 0.6444], ["Nb", 0.8667, 0.0309, 0.6285], ["Nb", 0.5275, 0.3269, 0.9364], ["O", 0.8411, 0.6809, 0.6022], ["O", 0.1659, 0.8455, 0.9664], ["O", 0.4958, 0.6836, 0.6442], ["O", 0.6828, 0.4746, 0.8026], ["Nb", 0.5851, 0.7934, 0.8836], ["O", 0.8605, 0.6884, 0.9666], ["Nb", 0.1848, 0.7733, 0.6707], ["O", 0.5614, 0.9233, 0.7977], ["O", 0.174, 0.3546, 0.9647], ["O", 0.166, 0.9687, 0.9238], ["Ti", 0.3239, 0.7645, 0.721], ["O", 0.3379, 0.7322, 0.6846], ["O", 0.6782, 0.4417, 0.9123], ["O", 0.6759, 0.947, 0.9099], ["Nb", 0.5162, 0.845, 0.6275], ["O", 0.0204, 0.6842, 0.6455], ["O", 0.0491, 0.5579, 0.6907], ["O", 0.4932, 0.4886, 0.9662], ["Ti", 0.2507, 0.6526, 0.8939], ["Nb", 0.8731, 0.5276, 0.8943], ["O", 0.4836, 0.991, 0.6008], ["O", 0.8541, 0.6687, 0.6864], ["O", 0.4929, 0.158, 0.6468], ["Ti", 0.0116, 0.3678, 0.6259], ["O", 0.6562, 0.3403, 0.966], ["O", 0.3586, 0.6749, 0.6013], ["O", 0.8314, 0.5232, 0.7427], ["O", 0.1634, 0.5065, 0.6466], ["Nb", 0.6463, 0.5423, 0.838], ["O", 0.6706, 0.8631, 0.6002], ["O", 0.9674, 0.1678, 0.9224], ["O", 0.8523, 0.8641, 0.6482], ["O", 0.9601, 0.6006, 0.8028], ["O", 0.0798, 0.6025, 0.8808], ["O", 0.9533, 0.6858, 0.9159], ["Nb", 0.8505, 0.6921, 0.6416], ["Ti", 0.3453, 0.5043, 0.6295], ["O", 0.8867, 0.3691, 0.9114], ["O", 0.68, 0.5105, 0.645], ["Nb", 0.9938, 0.3403, 0.9383], ["O", 0.1837, 0.8668, 0.6006], ["O", 0.4474, 0.6569, 0.9124], ["Nb", 0.0842, 0.5246, 0.808], ["O", 0.9826, 0.9863, 0.966], ["Nb", 0.5228, 0.0374, 0.7719], ["O", 0.3309, 0.1583, 0.6013], ["O", 0.1725, 0.3637, 0.6025], ["O", 0.6092, 0.9061, 0.8518], ["O", 0.4933, 0.3965, 0.8495], ["O", 0.8017, 0.5392, 0.8594], ["O", 0.9924, 0.4726, 0.966], ["O", 0.7154, 0.3659, 0.6866], ["O", 0.4675, 0.4871, 0.6031], ["O", 0.2929, 0.6669, 0.8074], ["O", 0.6652, 0.3312, 0.6027], ["O", 0.4682, 0.9802, 0.9658], ["Nb", 0.3193, 0.0132, 0.6263], ["O", 0.9848, 0.0045, 0.6008], ["O", 0.3456, 0.8521, 0.6424], ["O", 0.3569, 0.1668, 0.9649], ["O", 0.4733, 0.1485, 0.9193], ["O", 0.1962, 0.8264, 0.7084], ["O", 0.0428, 0.4239, 0.8376], ["Nb", 0.8631, 0.5225, 0.703], ["O", 0.2679, 0.5763, 0.7262], ["O", 0.198, 0.9569, 0.6574], ["O", 0.5676, 0.6621, 0.818], ["Nb", 0.6694, 0.3271, 0.6426], ["O", 0.9975, 0.1926, 0.6451], ["O", 0.074, 0.3076, 0.6999], ["Nb", 0.3306, 0.9731, 0.9369], ["Nb", 0.3558, 0.513, 0.9401], ["O", 0.3515, 0.6491, 0.9666], ["O", 0.8497, 0.1701, 0.9658], ["Nb", 0.4811, 0.7694, 0.8235], ["O", 0.475, 0.9182, 0.7393], ["O", 0.3871, 0.3733, 0.9217], ["O", 0.9976, 0.4872, 0.6003], ["O", 0.178, 0.4838, 0.9194], ["O", 0.9591, 0.3913, 0.7799], ["O", 0.6695, 0.6954, 0.8706], ["Nb", 0.8169, 0.9877, 0.9381], ["Nb", 0.8083, 0.4435, 0.7786], ["O", 0.6795, 0.9926, 0.6448], ["O", 0.3799, 0.6946, 0.8636], ["Ti", 0.9929, 0.8316, 0.942], ["O", 0.6678, 0.2421, 0.7715]]}, "structure_after_r2scan": {"lattice_angstrom": [[9.228, 5.328, 0.0], [-9.228, 5.328, 0.0], [0.0, 0.0, 48.292]], "sites_fractional": [["Si", 0.9992, 0.4989, 0.5669], ["Si", 0.1679, 0.8366, 0.5672], ["Si", 0.9976, 0.0, 0.567], ["Si", 0.1672, 0.3379, 0.5678], ["Si", 0.3357, 0.6671, 0.5674], ["Si", 0.3321, 0.1662, 0.5674], ["Si", 0.4939, 0.4973, 0.5691], ["Si", 0.6667, 0.837, 0.5663], ["Si", 0.497, 0.9991, 0.5668], ["Si", 0.6661, 0.3332, 0.5687], ["Si", 0.8335, 0.6682, 0.5683], ["Si", 0.8363, 0.1675, 0.5667], ["C", 0.1674, 0.668, 0.5554], ["C", 0.3333, 0.0017, 0.5536], ["C", 0.1661, 0.1687, 0.5554], ["C", 0.3328, 0.5006, 0.5541], ["C", 0.4994, 0.8344, 0.5538], ["C", 0.4998, 0.3339, 0.5556], ["C", 0.6644, 0.6659, 0.5561], ["C", 0.8332, 0.0006, 0.5534], ["C", 0.6669, 0.167, 0.5554], ["C", 0.832, 0.5008, 0.5553], ["C", 0.9994, 0.8337, 0.5548], ["C", 0.0006, 0.334, 0.5537], ["Si", 0.167, 0.6669, 0.5157], ["Si", 0.3334, 0.0003, 0.515], ["Si", 0.1666, 0.1673, 0.5157], ["Si", 0.3332, 0.4999, 0.5154], ["Si", 0.4997, 0.8334, 0.5151], ["Si", 0.5, 0.3335, 0.5159], ["Si", 0.6659, 0.666, 0.516], ["Si", 0.8333, 0.0002, 0.5149], ["Si", 0.6666, 0.1667, 0.5157], ["Si", 0.8327, 0.5, 0.5157], ["Si", 0.9997, 0.8331, 0.5155], ["Si", 0.0004, 0.3333, 0.5151], ["C", 0.1667, 0.5, 0.5024], ["C", 0.3333, 0.8333, 0.5024], ["C", 0.1667, 1.0, 0.5024], ["C", 0.3333, 0.3333, 0.5024], ["C", 0.5, 0.6667, 0.5024], ["C", 0.5, 0.1667, 0.5024], ["C", 0.6667, 0.5, 0.5024], ["C", 0.8333, 0.8333, 0.5024], ["C", 0.6667, 1.0, 0.5024], ["C", 0.8333, 0.3333, 0.5024], ["C", 0.0, 0.6667, 0.5024], ["C", 0.0, 0.1667, 0.5024], ["Si", 0.1667, 0.5, 0.4632], ["Si", 0.3333, 0.8333, 0.4632], ["Si", 0.1667, 1.0, 0.4632], ["Si", 0.3333, 0.3333, 0.4632], ["Si", 0.5, 0.6667, 0.4632], ["Si", 0.5, 0.1667, 0.4632], ["Si", 0.6667, 0.5, 0.4632], ["Si", 0.8333, 0.8333, 0.4632], ["Si", 0.6667, 1.0, 0.4632], ["Si", 0.8333, 0.3333, 0.4632], ["Si", 0.0, 0.6667, 0.4632], ["Si", 0.0, 0.1667, 0.4632], ["C", 0.1667, 0.6667, 0.4501], ["C", 0.3333, 0.0, 0.4501], ["C", 0.1667, 0.1667, 0.4501], ["C", 0.3333, 0.5, 0.4501], ["C", 0.5, 0.8333, 0.4501], ["C", 0.5, 0.3333, 0.4501], ["C", 0.6667, 0.6667, 0.4501], ["C", 0.8333, 0.0, 0.4501], ["C", 0.6667, 0.1667, 0.4501], ["C", 0.8333, 0.5, 0.4501], ["C", 0.0, 0.8333, 0.4501], ["C", 0.0, 0.3333, 0.4501], ["Si", 0.1667, 0.6667, 0.411], ["Si", 0.3333, 0.0, 0.411], ["Si", 0.1667, 0.1667, 0.411], ["Si", 0.3333, 0.5, 0.411], ["Si", 0.5, 0.8333, 0.411], ["Si", 0.5, 0.3333, 0.411], ["Si", 0.6667, 0.6667, 0.411], ["Si", 0.8333, 0.0, 0.411], ["Si", 0.6667, 0.1667, 0.411], ["Si", 0.8333, 0.5, 0.411], ["Si", 0.0, 0.8333, 0.411], ["Si", 0.0, 0.3333, 0.411], ["C", 1.0, 0.5, 0.3981], ["C", 0.1667, 0.8333, 0.3981], ["C", 0.0, 0.0, 0.3981], ["C", 0.1667, 0.3333, 0.3981], ["C", 0.3333, 0.6667, 0.3981], ["C", 0.3333, 0.1667, 0.3981], ["C", 0.5, 0.5, 0.3981], ["C", 0.6667, 0.8333, 0.3981], ["C", 0.5, 1.0, 0.3981], ["C", 0.6667, 0.3333, 0.3981], ["C", 0.8333, 0.6667, 0.3981], ["C", 0.8333, 0.1667, 0.3981], ["Si", 1.0, 0.5, 0.3589], ["Si", 0.1667, 0.8333, 0.3589], ["Si", 0.0, 0.0, 0.3589], ["Si", 0.1667, 0.3333, 0.3589], ["Si", 0.3333, 0.6667, 0.3589], ["Si", 0.3333, 0.1667, 0.3589], ["Si", 0.5, 0.5, 0.3589], ["Si", 0.6667, 0.8333, 0.3589], ["Si", 0.5, 1.0, 0.3589], ["Si", 0.6667, 0.3333, 0.3589], ["Si", 0.8333, 0.6667, 0.3589], ["Si", 0.8333, 0.1667, 0.3589], ["C", 0.1667, 0.6667, 0.3459], ["C", 0.3333, 0.0, 0.3459], ["C", 0.1667, 0.1667, 0.3459], ["C", 0.3333, 0.5, 0.3459], ["C", 0.5, 0.8333, 0.3459], ["C", 0.5, 0.3333, 0.3459], ["C", 0.6667, 0.6667, 0.3459], ["C", 0.8333, 0.0, 0.3459], ["C", 0.6667, 0.1667, 0.3459], ["C", 0.8333, 0.5, 0.3459], ["C", 0.0, 0.8333, 0.3459], ["C", 0.0, 0.3333, 0.3459], ["H", 0.1667, 0.6667, 0.3237], ["H", 0.3333, 0.0, 0.3237], ["H", 0.1667, 0.1667, 0.3237], ["H", 0.3333, 0.5, 0.3237], ["H", 0.5, 0.8333, 0.3237], ["H", 0.5, 0.3333, 0.3237], ["H", 0.6667, 0.6667, 0.3237], ["H", 0.8333, 0.0, 0.3237], ["H", 0.6667, 0.1667, 0.3237], ["H", 0.8333, 0.5, 0.3237], ["H", 0.0, 0.8333, 0.3237], ["H", 0.0, 0.3333, 0.3237], ["Si", 0.9977, 0.4952, 0.9999], ["Si", 0.1662, 0.8333, 0.0006], ["Si", 0.9974, 0.9971, 0.9999], ["Si", 0.1673, 0.3342, 0.9996], ["Si", 0.3364, 0.6637, 0.0002], ["Si", 0.3362, 0.165, 0.999], ["Si", 0.5005, 0.4979, 0.0008], ["Si", 0.6678, 0.8363, 0.0], ["Si", 0.4936, 0.9948, 0.9993], ["Si", 0.6648, 0.3333, 0.9999], ["Si", 0.8372, 0.6682, 1.0], ["Si", 0.8335, 0.1656, 0.0004], ["C", 0.167, 0.6645, 0.0118], ["C", 0.332, 0.9989, 0.0135], ["C", 0.1673, 0.166, 0.0112], ["C", 0.3337, 0.4973, 0.0136], ["C", 0.4999, 0.8324, 0.0129], ["C", 0.4994, 0.332, 0.0134], ["C", 0.6676, 0.6673, 0.0121], ["C", 0.8339, 0.0005, 0.0135], ["C", 0.6646, 0.1643, 0.0117], ["C", 0.8332, 0.4989, 0.0126], ["C", 0.0011, 0.8339, 0.0138], ["C", 0.0002, 0.3313, 0.0133], ["Si", 0.1667, 0.6662, 0.0517], ["Si", 0.333, 0.0, 0.0521], ["Si", 0.1669, 0.1665, 0.0514], ["Si", 0.3332, 0.4991, 0.0523], ["Si", 0.4999, 0.8332, 0.052], ["Si", 0.4995, 0.3328, 0.0522], ["Si", 0.6668, 0.6668, 0.0517], ["Si", 0.8335, 0.0001, 0.0522], ["Si", 0.6659, 0.1659, 0.0516], ["Si", 0.8332, 0.4997, 0.0519], ["Si", 0.0003, 0.8337, 0.0523], ["Si", 0.0001, 0.3327, 0.0522], ["C", 0.1667, 0.5, 0.0651], ["C", 0.3333, 0.8333, 0.0651], ["C", 0.1667, 1.0, 0.0651], ["C", 0.3333, 0.3333, 0.0651], ["C", 0.5, 0.6667, 0.0651], ["C", 0.5, 0.1667, 0.0651], ["C", 0.6667, 0.5, 0.0651], ["C", 0.8333, 0.8333, 0.0651], ["C", 0.6667, 1.0, 0.0651], ["C", 0.8333, 0.3333, 0.0651], ["C", 0.0, 0.6667, 0.0651], ["C", 0.0, 0.1667, 0.0651], ["Si", 0.1667, 0.5, 0.1043], ["Si", 0.3333, 0.8333, 0.1043], ["Si", 0.1667, 1.0, 0.1043], ["Si", 0.3333, 0.3333, 0.1043], ["Si", 0.5, 0.6667, 0.1043], ["Si", 0.5, 0.1667, 0.1043], ["Si", 0.6667, 0.5, 0.1043], ["Si", 0.8333, 0.8333, 0.1043], ["Si", 0.6667, 1.0, 0.1043], ["Si", 0.8333, 0.3333, 0.1043], ["Si", 0.0, 0.6667, 0.1043], ["Si", 0.0, 0.1667, 0.1043], ["C", 0.1667, 0.6667, 0.1173], ["C", 0.3333, 0.0, 0.1173], ["C", 0.1667, 0.1667, 0.1173], ["C", 0.3333, 0.5, 0.1173], ["C", 0.5, 0.8333, 0.1173], ["C", 0.5, 0.3333, 0.1173], ["C", 0.6667, 0.6667, 0.1173], ["C", 0.8333, 0.0, 0.1173], ["C", 0.6667, 0.1667, 0.1173], ["C", 0.8333, 0.5, 0.1173], ["C", 0.0, 0.8333, 0.1173], ["C", 0.0, 0.3333, 0.1173], ["Si", 0.1667, 0.6667, 0.1564], ["Si", 0.3333, 0.0, 0.1564], ["Si", 0.1667, 0.1667, 0.1564], ["Si", 0.3333, 0.5, 0.1564], ["Si", 0.5, 0.8333, 0.1564], ["Si", 0.5, 0.3333, 0.1564], ["Si", 0.6667, 0.6667, 0.1564], ["Si", 0.8333, 0.0, 0.1564], ["Si", 0.6667, 0.1667, 0.1564], ["Si", 0.8333, 0.5, 0.1564], ["Si", 0.0, 0.8333, 0.1564], ["Si", 0.0, 0.3333, 0.1564], ["C", 1.0, 0.5, 0.1693], ["C", 0.1667, 0.8333, 0.1693], ["C", 0.0, 0.0, 0.1693], ["C", 0.1667, 0.3333, 0.1693], ["C", 0.3333, 0.6667, 0.1693], ["C", 0.3333, 0.1667, 0.1693], ["C", 0.5, 0.5, 0.1693], ["C", 0.6667, 0.8333, 0.1693], ["C", 0.5, 1.0, 0.1693], ["C", 0.6667, 0.3333, 0.1693], ["C", 0.8333, 0.6667, 0.1693], ["C", 0.8333, 0.1667, 0.1693], ["Si", 1.0, 0.5, 0.2086], ["Si", 0.1667, 0.8333, 0.2086], ["Si", 0.0, 0.0, 0.2086], ["Si", 0.1667, 0.3333, 0.2086], ["Si", 0.3333, 0.6667, 0.2086], ["Si", 0.3333, 0.1667, 0.2086], ["Si", 0.5, 0.5, 0.2086], ["Si", 0.6667, 0.8333, 0.2086], ["Si", 0.5, 1.0, 0.2086], ["Si", 0.6667, 0.3333, 0.2086], ["Si", 0.8333, 0.6667, 0.2086], ["Si", 0.8333, 0.1667, 0.2086], ["C", 0.1667, 0.6667, 0.2216], ["C", 0.3333, 0.0, 0.2216], ["C", 0.1667, 0.1667, 0.2216], ["C", 0.3333, 0.5, 0.2216], ["C", 0.5, 0.8333, 0.2216], ["C", 0.5, 0.3333, 0.2216], ["C", 0.6667, 0.6667, 0.2216], ["C", 0.8333, 0.0, 0.2216], ["C", 0.6667, 0.1667, 0.2216], ["C", 0.8333, 0.5, 0.2216], ["C", 0.0, 0.8333, 0.2216], ["C", 0.0, 0.3333, 0.2216], ["H", 0.1667, 0.6667, 0.2438], ["H", 0.3333, 0.0, 0.2438], ["H", 0.1667, 0.1667, 0.2438], ["H", 0.3333, 0.5, 0.2438], ["H", 0.5, 0.8333, 0.2438], ["H", 0.5, 0.3333, 0.2438], ["H", 0.6667, 0.6667, 0.2438], ["H", 0.8333, 0.0, 0.2438], ["H", 0.6667, 0.1667, 0.2438], ["H", 0.8333, 0.5, 0.2438], ["H", 0.0, 0.8333, 0.2438], ["H", 0.0, 0.3333, 0.2438], ["Nb", 0.1968, 0.4572, 0.6875], ["O", 0.8606, 0.8583, 0.9212], ["O", 0.3093, 0.8161, 0.9137], ["O", 0.8572, 0.1703, 0.6005], ["O", 0.3232, 0.4171, 0.6632], ["O", 0.6797, 0.8593, 0.9663], ["O", 0.3308, 0.9855, 0.773], ["O", 0.8392, 0.3199, 0.6439], ["Nb", 0.8631, 0.0216, 0.6282], ["Nb", 0.5209, 0.3204, 0.9372], ["O", 0.839, 0.675, 0.6025], ["O", 0.1635, 0.842, 0.9665], ["O", 0.4918, 0.6753, 0.6441], ["O", 0.668, 0.449, 0.8032], ["Nb", 0.5789, 0.7814, 0.8839], ["O", 0.8589, 0.6847, 0.9667], ["Nb", 0.1837, 0.7619, 0.6705], ["O", 0.5094, 0.886, 0.7984], ["O", 0.1702, 0.3511, 0.9649], ["O", 0.163, 0.9664, 0.9242], ["Ti", 0.3239, 0.7447, 0.7201], ["O", 0.3341, 0.715, 0.6836], ["O", 0.6739, 0.4391, 0.9132], ["O", 0.6737, 0.9396, 0.9093], ["Nb", 0.5136, 0.8369, 0.6274], ["O", 0.0169, 0.6722, 0.6457], ["O", 0.0447, 0.5448, 0.6905], ["O", 0.4913, 0.4855, 0.9663], ["Ti", 0.2406, 0.6439, 0.8949], ["Nb", 0.8647, 0.5199, 0.895], ["O", 0.4797, 0.9848, 0.601], ["O", 0.8543, 0.6564, 0.6872], ["O", 0.4897, 0.1508, 0.6467], ["Ti", 0.0066, 0.3585, 0.625], ["O", 0.6528, 0.3365, 0.9662], ["O", 0.3579, 0.6706, 0.6012], ["O", 0.8234, 0.4924, 0.7433], ["O", 0.16, 0.4979, 0.6461], ["Nb", 0.6346, 0.5229, 0.8384], ["O", 0.6699, 0.8591, 0.6003], ["O", 0.965, 0.1631, 0.9229], ["O", 0.8502, 0.8554, 0.6483], ["O", 0.9429, 0.5648, 0.8035], ["O", 0.072, 0.5917, 0.8806], ["O", 0.9514, 0.6793, 0.916], ["Nb", 0.8491, 0.6835, 0.6418], ["Ti", 0.3417, 0.4956, 0.6285], ["O", 0.8807, 0.3638, 0.9124], ["O", 0.6774, 0.5035, 0.6457], ["Nb", 0.9888, 0.3348, 0.9391], ["O", 0.1806, 0.8588, 0.6009], ["O", 0.4446, 0.6492, 0.9131], ["Nb", 0.0518, 0.4756, 0.8115], ["O", 0.9797, 0.9823, 0.9659], ["Nb", 0.499, 0.0048, 0.7699], ["O", 0.3276, 0.1519, 0.6015], ["O", 0.1708, 0.3584, 0.6021], ["O", 0.5924, 0.8821, 0.8509], ["O", 0.4844, 0.3769, 0.8508], ["O", 0.7921, 0.5269, 0.8597], ["O", 0.9892, 0.4694, 0.9663], ["O", 0.7122, 0.3549, 0.6859], ["O", 0.4669, 0.4825, 0.6028], ["O", 0.2615, 0.6101, 0.8119], ["O", 0.6639, 0.3281, 0.6028], ["O", 0.4646, 0.9764, 0.9659], ["Nb", 0.3169, 0.0057, 0.6259], ["O", 0.9813, 0.9975, 0.6007], ["O", 0.346, 0.8457, 0.6428], ["O", 0.3548, 0.1644, 0.9652], ["O", 0.4705, 0.1439, 0.9197], ["O", 0.1981, 0.8111, 0.7083], ["O", 0.9939, 0.3792, 0.8417], ["Nb", 0.859, 0.5074, 0.7035], ["O", 0.2627, 0.555, 0.7249], ["O", 0.1954, 0.9446, 0.6574], ["O", 0.5508, 0.6381, 0.8186], ["Nb", 0.6665, 0.3194, 0.6425], ["O", 0.9955, 0.1838, 0.6445], ["O", 0.0646, 0.2916, 0.698], ["Nb", 0.3272, 0.9681, 0.9374], ["Nb", 0.3507, 0.507, 0.9409], ["O", 0.3498, 0.6461, 0.9668], ["O", 0.8457, 0.1669, 0.9659], ["Nb", 0.4546, 0.736, 0.8249], ["O", 0.482, 0.8909, 0.7378], ["O", 0.3793, 0.3651, 0.9225], ["O", 0.9952, 0.4819, 0.6003], ["O", 0.1723, 0.4791, 0.9199], ["O", 0.9251, 0.3422, 0.7834], ["O", 0.6586, 0.6794, 0.8708], ["Nb", 0.8136, 0.9823, 0.9381], ["Nb", 0.7871, 0.4091, 0.7793], ["O", 0.6767, 0.9847, 0.6449], ["O", 0.3685, 0.6766, 0.865], ["Ti", 0.9902, 0.8272, 0.9423], ["O", 0.6389, 0.2095, 0.772]]}, "definitions": "The barrier for holes is the channel's valence edge less the insulator's, and that for electrons is the insulator's conduction edge less the channel's. By our own rule, the glass's valence edge passes over one filled level for every 20 anions, which in oxides usually puts it 0.2 to 0.7 eV under the highest, and with nitrogen can put it further. Its conduction edge passes over up to as many empty levels that are spread over fewer than ten atoms.", "run_times": ["r²SCAN and HSE06 on the channel's crystal (8 atoms): 8 s on 16 vCPUs (Intel Xeon).", "melt, quench and vibrations of the glass with PET-MAD, 6 runs (102 atoms): 1,759 to 2,333 s each on 4 vCPUs (AMD EPYC).", "r²SCAN relaxation of the glass in the DFT code, 6 runs (102 atoms): 398 to 823 s each on 16 vCPUs (AMD EPYC).", "levels of the glass in the DFT code, once with HSE06 and twice with dielectric-dependent PBE0, 6 runs (102 atoms): 441 to 710 s each on 16 vCPUs (AMD EPYC).", "melt and quench of the insulator on the channel with PET-MAD, 10 runs (265 atoms): 672 to 1,537 s each on 16 vCPUs (AMD EPYC, Intel Xeon).", "r²SCAN relaxation of the stack in the DFT code, 10 runs (361 atoms): 306 to 765 s each on 16 vCPUs (Intel Xeon)."]}